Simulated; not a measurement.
{"series": "Grain boundaries in MgO (rock salt): symmetric tilt about [-111]", "what_changes": "the tilt angle, which is 0° on (110)", "about": "These values are gathered from the members' own records, and the series may have further members that aren't given here. A pair of members is compared in the methods that have both. The methods disagree on it if two put it in opposite orders, each by more than any stated margin, and it's otherwise too close to tell if one is within that margin. Signs are counted likewise. A percentage is null where the mean size is within the margin. Agreement between methods doesn't show that they're right.", "quantities": [{"quantity": "the boundary's energy, in J/m²", "methods_and_checks": [{"for": ["27.8°, Σ13 (431)[-111] symmetric tilt boundary", "38.2°, Σ7 (321)[-111] symmetric tilt boundary", "46.8°, Σ19 (532)[-111] symmetric tilt boundary"], "about": "DFT at 0 K in the DFT code, on the lowest form that a search with potentials found, but for any that was set aside. r²SCAN relaxed it, and HSE06 and PBEsol are single points, scaled to their own bulk volumes. The boundary has the crystal's own composition. The parted faces keep the boundary's repeat, with no larger reconstruction, and may keep part of the boundary. A larger repeat or a further search may find a weaker cut. Too few measurements could be compared to pass or fail our energies of oxides' boundaries. The mean error of r²SCAN was 0.83 J/m² for 2 loosely measured polycrystals, MgO and Al₂O₃ (45% of their size). Two or three ordered boundaries stood for each."}, {"for": ["60°, Σ3 (112)[1-10] symmetric tilt boundary"], "about": "DFT at 0 K in the DFT code, on the lowest form that a search with potentials found, but for any that was set aside. r²SCAN relaxed it, and HSE06 and PBEsol are single points, scaled to their own bulk volumes. The boundary has the crystal's own composition. The parted faces keep the boundary's repeat, or a small multiple of it, with no larger reconstruction, and may keep part of the boundary. A larger repeat or a further search may find a weaker cut. Too few measurements could be compared to pass or fail our energies of oxides' boundaries. The mean error of r²SCAN was 0.83 J/m² for 2 loosely measured polycrystals, MgO and Al₂O₃ (45% of their size). Two or three ordered boundaries stood for each."}], "members": [{"member": "27.8°, Σ13 (431)[-111] symmetric tilt boundary", "r²SCAN": 2.455, "HSE06": 2.416, "PBEsol": 2.295}, {"member": "38.2°, Σ7 (321)[-111] symmetric tilt boundary", "r²SCAN": 2.568, "HSE06": 2.525, "PBEsol": 2.4}, {"member": "46.8°, Σ19 (532)[-111] symmetric tilt boundary", "r²SCAN": 2.684, "HSE06": 2.624, "PBEsol": 2.52}, {"member": "60°, Σ3 (112)[1-10] symmetric tilt boundary", "note": "On average its cut runs about 2 Å to one side of the boundary's plane, so one face may keep most or all of the boundary.", "r²SCAN": 2.216, "HSE06": 2.153, "PBEsol": 2.084}], "agreement": {"margin": 0.02, "all methods": {"on_each_member's_sign": {"agree": 4, "disagree": 0}, "on_each_pair's_order": {"agree": 6, "disagree": 0}}, "HSE06 against r²SCAN": {"on_each_member's_sign": {"agree": 4, "disagree": 0}, "on_each_pair's_order": {"agree": 6, "disagree": 0}, "mean_difference": -0.0513, "mean_absolute_difference_as_percent_of_the_mean_size": 2.1, "mean_absolute_difference_in_changes_between_members_as_percent_of_their_mean_size": 5.9}, "PBEsol against r²SCAN": {"on_each_member's_sign": {"agree": 4, "disagree": 0}, "on_each_pair's_order": {"agree": 6, "disagree": 0}, "mean_difference": -0.156, "mean_absolute_difference_as_percent_of_the_mean_size": 6.3, "mean_absolute_difference_in_changes_between_members_as_percent_of_their_mean_size": 7.4}}}, {"quantity": "the work of separation, in J/m²", "methods_and_checks": [{"for": ["27.8°, Σ13 (431)[-111] symmetric tilt boundary", "38.2°, Σ7 (321)[-111] symmetric tilt boundary", "46.8°, Σ19 (532)[-111] symmetric tilt boundary"], "about": "DFT at 0 K in the DFT code, on the lowest form that a search with potentials found, but for any that was set aside. r²SCAN relaxed it, and HSE06 and PBEsol are single points, scaled to their own bulk volumes. The boundary has the crystal's own composition. The parted faces keep the boundary's repeat, with no larger reconstruction, and may keep part of the boundary. A larger repeat or a further search may find a weaker cut. Too few measurements could be compared to pass or fail our energies of oxides' boundaries. The mean error of r²SCAN was 0.83 J/m² for 2 loosely measured polycrystals, MgO and Al₂O₃ (45% of their size). Two or three ordered boundaries stood for each."}, {"for": ["60°, Σ3 (112)[1-10] symmetric tilt boundary"], "about": "DFT at 0 K in the DFT code, on the lowest form that a search with potentials found, but for any that was set aside. r²SCAN relaxed it, and HSE06 and PBEsol are single points, scaled to their own bulk volumes. The boundary has the crystal's own composition. The parted faces keep the boundary's repeat, or a small multiple of it, with no larger reconstruction, and may keep part of the boundary. A larger repeat or a further search may find a weaker cut. Too few measurements could be compared to pass or fail our energies of oxides' boundaries. The mean error of r²SCAN was 0.83 J/m² for 2 loosely measured polycrystals, MgO and Al₂O₃ (45% of their size). Two or three ordered boundaries stood for each."}], "members": [{"member": "27.8°, Σ13 (431)[-111] symmetric tilt boundary", "r²SCAN": 1.85, "HSE06": 1.61, "PBEsol": 1.75}, {"member": "38.2°, Σ7 (321)[-111] symmetric tilt boundary", "r²SCAN": 2.17, "HSE06": 1.94, "PBEsol": 2.05}, {"member": "46.8°, Σ19 (532)[-111] symmetric tilt boundary", "r²SCAN": 1.98, "HSE06": 1.74, "PBEsol": 1.85}, {"member": "60°, Σ3 (112)[1-10] symmetric tilt boundary", "note": "On average its cut runs about 2 Å to one side of the boundary's plane, so one face may keep most or all of the boundary.", "r²SCAN": 2.17, "HSE06": 1.93, "PBEsol": 2.04}], "agreement": {"margin": 0.04, "all methods": {"on_each_member's_sign": {"agree": 4, "disagree": 0}, "on_each_pair's_order": {"agree": 5, "disagree": 0, "too_close_to_tell": 1}}, "HSE06 against r²SCAN": {"on_each_member's_sign": {"agree": 4, "disagree": 0}, "on_each_pair's_order": {"agree": 5, "disagree": 0, "too_close_to_tell": 1}, "mean_difference": -0.237, "mean_absolute_difference_as_percent_of_the_mean_size": 11.6, "mean_absolute_difference_in_changes_between_members_as_percent_of_their_mean_size": 2.6}, "PBEsol against r²SCAN": {"on_each_member's_sign": {"agree": 4, "disagree": 0}, "on_each_pair's_order": {"agree": 5, "disagree": 0, "too_close_to_tell": 1}, "mean_difference": -0.12, "mean_absolute_difference_as_percent_of_the_mean_size": 5.9, "mean_absolute_difference_in_changes_between_members_as_percent_of_their_mean_size": 8.7}}}, {"quantity": "the excess volume, in Å³/Å²", "methods_and_checks": [{"for": ["27.8°, Σ13 (431)[-111] symmetric tilt boundary", "38.2°, Σ7 (321)[-111] symmetric tilt boundary", "46.8°, Σ19 (532)[-111] symmetric tilt boundary"], "about": "DFT at 0 K in the DFT code, on the lowest form that a search with potentials found, but for any that was set aside. r²SCAN relaxed it, and HSE06 and PBEsol are single points, scaled to their own bulk volumes. The boundary has the crystal's own composition. The parted faces keep the boundary's repeat, with no larger reconstruction, and may keep part of the boundary. A larger repeat or a further search may find a weaker cut. Too few measurements could be compared to pass or fail our energies of oxides' boundaries. The mean error of r²SCAN was 0.83 J/m² for 2 loosely measured polycrystals, MgO and Al₂O₃ (45% of their size). Two or three ordered boundaries stood for each."}, {"for": ["60°, Σ3 (112)[1-10] symmetric tilt boundary"], "about": "DFT at 0 K in the DFT code, on the lowest form that a search with potentials found, but for any that was set aside. r²SCAN relaxed it, and HSE06 and PBEsol are single points, scaled to their own bulk volumes. The boundary has the crystal's own composition. The parted faces keep the boundary's repeat, or a small multiple of it, with no larger reconstruction, and may keep part of the boundary. A larger repeat or a further search may find a weaker cut. Too few measurements could be compared to pass or fail our energies of oxides' boundaries. The mean error of r²SCAN was 0.83 J/m² for 2 loosely measured polycrystals, MgO and Al₂O₃ (45% of their size). Two or three ordered boundaries stood for each."}], "members": [{"member": "27.8°, Σ13 (431)[-111] symmetric tilt boundary", "r²SCAN": 0.4}, {"member": "38.2°, Σ7 (321)[-111] symmetric tilt boundary", "r²SCAN": 0.53}, {"member": "46.8°, Σ19 (532)[-111] symmetric tilt boundary", "r²SCAN": 0.73}, {"member": "60°, Σ3 (112)[1-10] symmetric tilt boundary", "note": "On average its cut runs about 2 Å to one side of the boundary's plane, so one face may keep most or all of the boundary.", "r²SCAN": 0.71}]}]}